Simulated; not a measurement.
{"material": "amorphous SiO₂/largely crystalline HfO₂ with an oxide layer of 75% Be and 25% Ge", "family": "dipole layers between amorphous silica and largely crystalline hafnia", "design": {"dopant": "Be", "codopant": "Ge", "share": 25}, "added_cations_1e14_per_cm2": {"Be": 5.44, "Ge": 1.81}, "method": "Learned potentials made this structure. NEP89 quenched the two films, and PET-MAD relaxed them, and then, with every mass set to 25 u, melted the middle of the stack at 5000 K, held it at 3200 K for 4.5 ps, cooled it to 1400 K in 9 ps and then to 100 K, and relaxed it. r²SCAN at 500 eV (PAW, Γ point, dipole correction) then relaxed it for up to 12 steps, towards 0.12 eV/Å. Atoms tagged 0 stayed where the potentials put them, and those tagged 2 moved as one body. The undoped stacks' and crystalline oxides' values were calculated beforehand in the DFT code, with the same PAW files. A threshold shift is the vacuum step of a blank, which is the same stack with a layer of HfO₂, less this stack's.", "check_against_measurements": "This method missed its check: for six elements, differences between mean shifts were 0.32 V off, where 0.25 was allowed and predicting no change gives 0.44. That supports a large change's direction, and not its size. The other quantities are unchecked. No measured shift was compared for Be. No measured shift was compared for Ge.", "limits": "There is no silicon channel, gate metal or fixed charge, and the layer was put at the interface by hand. The potentials have no explicit long-range electrostatics. PET-MAD's energies favour large dipoles more than r²SCAN's do, so it probably exaggerates differences between layers. The slab's free faces can set its gap. The melt's height is fixed by an assumed volume for each oxide, which the added thickness mostly repeats.", "note": "This is one small glass. Its step scatters from glass to glass by 0.6 to 1.2 V, depending on the layer, so only the mean of many is a prediction. A state's shares are as the DFT code divides it among the atoms, and another division would give other shares.", "zero_of_the_shifts": "The blank only adds HfO₂ to HfO₂, which should shift nothing, yet its vacuum step lies 0.26 ± 0.05 V from that of the stack with no layer, for an unknown cause. So the zero of these shifts is unsure by about that much, and those from the blank were mostly more negative than the measured ones.", "threshold_shift_of_all_cells_V": {"mean": 0.095, "standard_error": 0.079, "cells": 124, "mean_from_the_stack_with_no_layer": 0.355}, "r2SCAN": {"vacuum_step_hafnia_less_silica_eV": -0.784, "slab_gap_eV": 4.108, "highest_filled_state_shares": {"Si": 0.0, "O": 0.96, "Hf": 0.03, "Be": 0.01, "Ge": 0.0}, "lowest_empty_state_shares": {"Si": 0.0, "O": 0.39, "Hf": 0.58, "Be": 0.0, "Ge": 0.02}, "threshold_shift_V": -1.068, "largest_force_left_eV_per_angstrom": 0.08, "dopants": {"Be": {"effective_coordination_number": 3.18, "oxygen_bond_angstrom": 1.589, "share_of_its_oxygens_on_Si": 0.29, "share_of_its_oxygens_on_Hf": 0.76}, "Ge": {"effective_coordination_number": 3.95, "oxygen_bond_angstrom": 1.757, "share_of_its_oxygens_on_Si": 0.38, "share_of_its_oxygens_on_Hf": 0.5}}, "Si_O_Si_bridges": 41, "oxygens_on_one_Si": 14, "O_O_bonds": 0}, "structure_from_the_learned_potentials": {"cell_angstrom": [10.5, 10.5, 28.0], "elements": "Si Si Si O O O O O Si O O O O O O O O O Si O Si O O O Si O O O O O Si O Si O O Si Si O Si Si Si O O O Si O O O Si O O Si O Si Si O O O O O O O O Si O O O Si Si O Si Si Hf O O Hf Hf O Hf O O O O O O Hf O Hf O Hf Hf O O Hf Hf O O O O Hf O O Hf O O O O Hf Hf Hf O Hf O O O O O Hf O O O O O Hf O Hf Hf O Hf O O O Hf O Hf O O O O O Hf O O O O O O O Be O O Be Be Be O Ge Be O O Ge O Be", "tags": "101000110010010110110100101010110101100011110110011011010001100101011000122122212221121222221212122211121121112211112121112121221111222221211121111111111111111111", "positions_angstrom": [[5.486, 9.556, 10.708], [5.356, 6.507, 5.931], [5.548, 1.556, 9.226], [4.18, 5.397, 5.77], [1.628, 4.806, 5.699], [1.114, 8.47, 7.865], [2.986, 1.88, 12.434], [5.709, 3.689, 12.069], [8.049, 5.33, 6.143], [6.78, 2.412, 8.596], [6.444, 5.866, 15.015], [6.089, 2.103, 6.079], [2.906, 4.525, 7.994], [4.499, 2.07, 10.368], [0.042, 10.028, 6.067], [9.908, 1.253, 10.779], [4.504, 5.955, 17.08], [6.75, 5.894, 5.338], [3.005, 5.572, 9.226], [7.757, 7.904, 13.657], [1.043, 8.726, 6.273], [5.374, 8.174, 9.87], [2.514, 9.02, 5.714], [9.442, 9.755, 8.399], [0.591, 1.626, 9.642], [4.476, 9.098, 7.617], [5.746, 6.32, 12.216], [7.927, 3.803, 6.652], [3.585, 4.721, 12.624], [8.487, 1.21, 6.848], [0.354, 4.585, 10.359], [1.977, 0.922, 10.131], [0.017, 8.71, 9.023], [6.422, 3.094, 14.68], [3.513, 2.834, 6.058], [7.96, 2.468, 14.631], [9.486, 1.033, 12.373], [0.571, 7.324, 5.613], [4.574, 1.642, 6.431], [4.758, 7.742, 8.451], [9.882, 5.66, 12.866], [0.472, 1.192, 13.192], [6.423, 9.3, 11.95], [8.843, 10.073, 12.669], [0.358, 5.767, 6.052], [0.868, 3.187, 9.8], [0.803, 8.78, 10.49], [5.62, 6.753, 7.514], [9.351, 6.058, 8.578], [1.577, 5.603, 10.014], [9.38, 4.937, 9.737], [4.083, 9.208, 6.037], [4.29, 5.225, 10.181], [0.921, 7.929, 11.908], [9.804, 0.37, 7.271], [9.545, 7.456, 9.298], [4.896, 7.964, 5.312], [0.142, 5.61, 7.672], [4.504, 1.344, 8.035], [6.187, 0.18, 9.77], [1.157, 9.037, 13.11], [0.369, 1.413, 7.975], [4.37, 0.25, 5.613], [4.903, 5.026, 11.67], [9.456, 5.36, 5.316], [4.019, 10.145, 11.187], [3.315, 7.041, 8.618], [3.333, 1.122, 11.006], [7.401, 9.424, 13.227], [8.207, 6.273, 7.464], [3.06, 4.377, 6.371], [7.349, 2.369, 7.06], [3.04, 7.34, 16.982], [9.87, 5.254, 22.632], [6.373, 8.061, 22.687], [2.391, 5.641, 13.993], [1.123, 9.212, 22.256], [9.872, 0.004, 22.633], [8.12, 3.961, 22.261], [3.049, 1.21, 18.882], [1.122, 7.742, 20.866], [1.12, 5.217, 20.674], [2.87, 5.254, 22.627], [1.777, 2.504, 16.543], [2.217, 10.107, 14.887], [2.872, 1.378, 21.157], [10.042, 7.091, 12.102], [8.124, 9.211, 22.26], [6.368, 2.811, 22.688], [6.371, 1.375, 21.163], [1.121, 3.962, 22.255], [8.119, 2.49, 20.874], [7.952, 6.809, 17.428], [2.872, 6.628, 21.157], [8.018, 1.527, 17.878], [4.63, 10.467, 20.675], [7.6, 3.452, 17.376], [2.872, 8.064, 22.683], [4.627, 5.218, 20.676], [4.622, 3.962, 22.258], [2.218, 3.883, 18.759], [2.935, 6.395, 18.992], [5.336, 10.051, 18.519], [8.122, 7.741, 20.871], [2.083, 6.883, 12.379], [7.88, 1.311, 15.817], [8.121, 5.214, 20.677], [5.902, 4.544, 16.354], [8.252, 5.144, 18.475], [0.452, 3.992, 15.718], [4.624, 7.742, 20.869], [9.869, 1.376, 21.16], [1.2, 0.053, 17.482], [9.811, 6.328, 19.156], [3.73, 1.87, 15.099], [0.261, 5.673, 14.255], [8.121, 10.465, 20.678], [4.54, 3.043, 13.63], [6.371, 5.252, 22.634], [6.219, 5.048, 18.608], [3.71, 9.129, 17.513], [9.505, 9.152, 18.353], [1.12, 10.467, 20.673], [1.279, 1.969, 18.464], [9.875, 8.063, 22.684], [3.066, 0.486, 16.511], [4.625, 9.212, 22.258], [1.119, 2.491, 20.866], [1.025, 5.638, 18.452], [6.406, 1.254, 19.027], [9.758, 1.691, 18.891], [1.792, 5.439, 16.369], [6.373, 6.625, 21.161], [4.622, 2.492, 20.868], [9.871, 6.626, 21.159], [6.372, 0.002, 22.636], [2.873, 0.004, 22.626], [6.623, 10.18, 14.38], [2.87, 2.814, 22.681], [2.862, 7.461, 14.916], [4.14, 4.697, 18.706], [10.15, 4.32, 17.617], [9.872, 2.813, 22.685], [4.032, 4.387, 15.049], [8.329, 5.303, 13.014], [0.111, 4.502, 11.954], [8.41, 2.017, 13.101], [6.436, 8.435, 19.05], [2.215, 8.683, 14.276], [4.48, 3.316, 17.252], [7.234, 9.938, 17.266], [1.652, 2.331, 13.192], [3.446, 3.145, 16.052], [6.581, 0.117, 15.85], [5.138, 0.432, 16.672], [7.96, 8.453, 18.092], [0.485, 9.153, 17.883], [1.672, 3.564, 14.074], [9.187, 3.414, 15.085], [7.002, 6.355, 13.469], [1.174, 7.707, 17.631], [1.183, 10.429, 13.76]]}, "structure_after_r2SCAN": {"cell_angstrom": [10.5, 10.5, 28.0], "elements": "Si Si Si O O O O O Si O O O O O O O O O Si O Si O O O Si O O O O O Si O Si O O Si Si O Si Si Si O O O Si O O O Si O O Si O Si Si O O O O O O O O Si O O O Si Si O Si Si Hf O O Hf Hf O Hf O O O O O O Hf O Hf O Hf Hf O O Hf Hf O O O O Hf O O Hf O O O O Hf Hf Hf O Hf O O O O O Hf O O O O O Hf O Hf Hf O Hf O O O Hf O Hf O O O O O Hf O O O O O O O Be O O Be Be Be O Ge Be O O Ge O Be", "tags": "101000110010010110110100101010110101100011110110011011010001100101011000122122212221121222221212122211121121112211112121112121221111222221211121111111111111111111", "positions_angstrom": [[5.524, 9.556, 10.676], [5.356, 6.507, 5.931], [5.571, 1.537, 9.207], [4.18, 5.397, 5.77], [1.628, 4.806, 5.699], [1.114, 8.47, 7.865], [3.048, 1.943, 12.376], [5.831, 3.748, 11.936], [8.049, 5.33, 6.143], [6.78, 2.412, 8.596], [6.474, 6.015, 14.842], [6.089, 2.103, 6.079], [2.906, 4.525, 7.994], [4.574, 2.071, 10.367], [0.042, 10.028, 6.067], [9.975, 1.276, 10.723], [4.614, 6.13, 16.914], [6.75, 5.894, 5.338], [3.036, 5.571, 9.213], [7.887, 7.982, 13.559], [1.043, 8.726, 6.273], [5.371, 8.162, 9.87], [2.514, 9.02, 5.714], [9.442, 9.755, 8.399], [0.656, 1.644, 9.61], [4.476, 9.098, 7.617], [5.91, 6.394, 12.016], [7.927, 3.803, 6.652], [3.74, 4.855, 12.515], [8.487, 1.21, 6.848], [0.39, 4.592, 10.32], [2.051, 0.95, 10.084], [0.017, 8.71, 9.023], [6.54, 3.244, 14.55], [3.513, 2.834, 6.058], [8.07, 2.616, 14.493], [9.572, 1.113, 12.317], [0.571, 7.324, 5.613], [4.574, 1.642, 6.431], [4.758, 7.742, 8.451], [9.97, 5.736, 12.788], [0.552, 1.289, 13.136], [6.521, 9.344, 11.874], [8.939, 10.158, 12.631], [0.358, 5.767, 6.052], [0.92, 3.205, 9.755], [0.834, 8.853, 10.443], [5.62, 6.753, 7.514], [9.351, 6.058, 8.578], [1.616, 5.609, 10.0], [9.4, 4.928, 9.722], [4.083, 9.208, 6.037], [4.384, 5.228, 10.066], [1.001, 8.009, 11.85], [9.804, 0.37, 7.271], [9.556, 7.453, 9.303], [4.896, 7.964, 5.312], [0.142, 5.61, 7.672], [4.504, 1.344, 8.035], [6.207, 0.14, 9.68], [1.256, 9.13, 13.033], [0.369, 1.413, 7.975], [4.37, 0.25, 5.613], [5.047, 5.092, 11.537], [9.456, 5.36, 5.316], [4.073, 10.165, 11.183], [3.315, 7.041, 8.618], [3.39, 1.142, 10.984], [7.498, 9.494, 13.149], [8.207, 6.273, 7.464], [3.06, 4.377, 6.371], [7.349, 2.369, 7.06], [3.183, 7.552, 16.811], [9.969, 5.54, 22.413], [6.472, 8.347, 22.469], [2.537, 5.784, 13.888], [1.222, 9.498, 22.038], [9.971, 0.29, 22.414], [8.219, 4.247, 22.042], [3.133, 1.452, 18.696], [1.221, 8.028, 20.647], [1.219, 5.504, 20.455], [2.969, 5.54, 22.409], [1.913, 2.712, 16.379], [2.364, 10.253, 14.752], [2.971, 1.664, 20.939], [10.132, 7.158, 12.023], [8.222, 9.497, 22.042], [6.467, 3.097, 22.47], [6.47, 1.661, 20.944], [1.22, 4.248, 22.037], [8.218, 2.776, 20.656], [8.058, 6.966, 17.193], [2.971, 6.914, 20.939], [8.126, 1.683, 17.704], [4.729, 10.753, 20.456], [7.745, 3.606, 17.191], [2.971, 8.35, 22.464], [4.726, 5.504, 20.457], [4.721, 4.248, 22.039], [2.322, 4.124, 18.565], [3.037, 6.634, 18.787], [5.466, 10.218, 18.363], [8.221, 8.027, 20.653], [2.19, 6.984, 12.255], [7.988, 1.44, 15.648], [8.22, 5.501, 20.459], [6.018, 4.693, 16.218], [8.375, 5.327, 18.282], [0.569, 4.166, 15.567], [4.723, 8.028, 20.651], [9.968, 1.662, 20.942], [1.282, 0.277, 17.291], [9.907, 6.57, 18.934], [3.85, 2.027, 14.981], [0.377, 5.804, 14.148], [8.22, 10.752, 20.459], [4.648, 3.167, 13.513], [6.47, 5.538, 22.416], [6.345, 5.196, 18.395], [3.819, 9.333, 17.393], [9.604, 9.353, 18.095], [1.219, 10.753, 20.455], [1.368, 2.207, 18.285], [9.974, 8.35, 22.465], [3.178, 0.679, 16.388], [4.724, 9.498, 22.04], [1.218, 2.777, 20.648], [1.128, 5.885, 18.248], [6.503, 1.464, 18.825], [9.853, 1.92, 18.704], [1.918, 5.639, 16.18], [6.472, 6.912, 20.943], [4.721, 2.778, 20.65], [9.97, 6.913, 20.941], [6.471, 0.288, 22.418], [2.972, 0.29, 22.408], [6.693, 10.248, 14.28], [2.968, 3.1, 22.463], [3.059, 7.622, 14.742], [4.238, 4.907, 18.527], [10.279, 4.512, 17.452], [9.971, 3.1, 22.466], [4.133, 4.521, 14.915], [8.421, 5.375, 12.936], [0.163, 4.535, 11.911], [8.485, 2.128, 12.968], [6.551, 8.56, 18.85], [2.399, 8.84, 14.134], [4.594, 3.49, 17.105], [7.326, 10.098, 17.108], [1.741, 2.429, 13.129], [3.555, 3.32, 15.913], [6.672, 0.271, 15.715], [5.258, 0.608, 16.53], [8.073, 8.605, 17.87], [0.592, 9.367, 17.655], [1.797, 3.704, 13.932], [9.324, 3.533, 14.924], [7.102, 6.456, 13.321], [1.297, 7.936, 17.398], [1.274, 10.523, 13.68]]}, "run_times": ["melt and quench of 2 cells with the learned potential PET-MAD, 64 runs (162 atoms): 2,275 to 5,627 s each on 4 vCPUs (AMD EPYC, Intel Xeon).", "r²SCAN relaxation, 128 runs (162 atoms): 109 to 960 s each on 16 vCPUs (AMD EPYC, Intel Xeon).", "HSE06 single point, 4 runs (162 atoms): 334 to 816 s each on 16 vCPUs (AMD EPYC, Intel Xeon)."]}